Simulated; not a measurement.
{"formula": "Cs3Lu2Cl9", "space_group": "R-3c", "property": "Raman spectrum", "method": {"name": "harmonic modes at Γ, from force constants by displacements in r²SCAN+rVV10, and Born charges and Raman tensors by perturbation theory in r²SCAN, with Placzek's formula for a powder's areas at 532 nm and 300 K, off resonance", "program": "The DFT code, with our own scripts for the modes, their symmetries and their areas", "known_error": "In our tests on 40 insulators, half of 110 measured Raman lines were met within 1.4%, and nine in ten within 7%; the line of largest area was the one that is measured strongest in 8 of 10 crystals (whose spectra we took from memory), and no efficiency was set against a measured one."}, "notes": ["Strongest means of largest area. Widths aren't calculated, and a narrow line may stand taller.", "Only a few kinds of bond are examined in naming a mode's motion, so it may also stretch others.", "The remaining notes are on the crystal's structure and ground state.", "The gap of a halide in r²SCAN+rVV10 is typically 25 to 35% too narrow, by our tests."], "caution": "Some of these results are doubtful; see the notes after them.", "values": {"lines_allowed_by_symmetry": 20, "strongest_line_cm-1": 295, "strongest_line_percent_of_area": 25, "strongest_line_efficiency_1e-9_per_cm_per_sr": 49, "total_efficiency_1e-9_per_cm_per_sr": 200, "lines": [{"frequency_cm-1": 40, "symmetry": "Eg", "area_percent_of_strongest": null, "kinetic_energy_and_motion": "Cs 47%, Lu 34%, Cl 20%"}, {"frequency_cm-1": 44, "symmetry": "Eg", "area_percent_of_strongest": null, "kinetic_energy_and_motion": "Cs 85%"}, {"frequency_cm-1": 47, "symmetry": "A1g", "area_percent_of_strongest": null, "kinetic_energy_and_motion": "Cs 96%"}, {"frequency_cm-1": 53, "symmetry": "Eg", "area_percent_of_strongest": 19, "kinetic_energy_and_motion": "Cs 94%"}, {"frequency_cm-1": 58, "symmetry": "Eg", "area_percent_of_strongest": "<1", "kinetic_energy_and_motion": "Lu 50%, Cl 28%, Cs 22%"}, {"frequency_cm-1": 69, "symmetry": "Eg", "area_percent_of_strongest": 4, "kinetic_energy_and_motion": "Cs 44%, Cl 29%, Lu 27%"}, {"frequency_cm-1": 81, "symmetry": "Eg", "area_percent_of_strongest": 10, "kinetic_energy_and_motion": "Cl 90%; bends Lu₂Cl₉ groups"}, {"frequency_cm-1": 89, "symmetry": "A1g", "area_percent_of_strongest": "<1", "kinetic_energy_and_motion": "Cl 96%; bends Lu₂Cl₉ groups"}, {"frequency_cm-1": 93, "symmetry": "Eg", "area_percent_of_strongest": 34, "kinetic_energy_and_motion": "Cl 90%; bends Lu₂Cl₉ groups"}, {"frequency_cm-1": 102, "symmetry": "A1g", "area_percent_of_strongest": 9, "kinetic_energy_and_motion": "Lu 67%, Cl 31%; bends Lu₂Cl₉ groups"}, {"frequency_cm-1": 106, "symmetry": "Eg", "area_percent_of_strongest": 46, "kinetic_energy_and_motion": "Cl 88%; bends Lu₂Cl₉ groups"}, {"frequency_cm-1": 118, "symmetry": "Eg", "area_percent_of_strongest": 69, "kinetic_energy_and_motion": "Cl 96%; bends Lu₂Cl₉ groups"}, {"frequency_cm-1": 135, "symmetry": "A1g", "area_percent_of_strongest": 34, "kinetic_energy_and_motion": "Cl 86%; bends Lu₂Cl₉ groups"}, {"frequency_cm-1": 149, "symmetry": "Eg", "area_percent_of_strongest": 27, "kinetic_energy_and_motion": "Cl 90%; bends Lu₂Cl₉ groups"}, {"frequency_cm-1": 188, "symmetry": "Eg", "area_percent_of_strongest": "<1", "kinetic_energy_and_motion": "Cl 99%; stretches Lu–Cl antisymmetrically"}, {"frequency_cm-1": 211, "symmetry": "Eg", "area_percent_of_strongest": 22, "kinetic_energy_and_motion": "Cl 96%; stretches Lu–Cl"}, {"frequency_cm-1": 248, "symmetry": "A1g", "area_percent_of_strongest": 27, "kinetic_energy_and_motion": "Cl 90%; stretches Lu–Cl symmetrically"}, {"frequency_cm-1": 267, "symmetry": "Eg", "area_percent_of_strongest": 1, "kinetic_energy_and_motion": "Cl 82%, Lu 18%; stretches Lu–Cl antisymmetrically"}, {"frequency_cm-1": 283, "symmetry": "Eg", "area_percent_of_strongest": 2, "kinetic_energy_and_motion": "Cl 82%, Lu 17%; stretches Lu–Cl antisymmetrically"}, {"frequency_cm-1": 295, "symmetry": "A1g", "area_percent_of_strongest": 100, "kinetic_energy_and_motion": "Cl 94%; stretches Lu–Cl symmetrically"}], "optical_modes_by_where_symmetry_allows_them": {"Raman": "6A1g + 14Eg", "infrared": "7A2u + 13Eu", "neither Raman nor infrared": "6A1u + 8A2g"}, "mean_electronic_permittivity": 2.82}, "structure": {"cell": {"a": 12.796, "c": 18.019}, "sites": [["Cs", "18e", 0.3387, 0, 0.25], ["Lu", "12c", 0, 0, 0.1491], ["Cl", "18e", 0.8456, 0, 0.25], ["Cl", "36f", 0.0052, 0.1758, 0.4142]], "relaxed_in": "r²SCAN+rVV10", "starting_structure": "a calculated one from the Open Quantum Materials Database"}, "ground_state": {"method": "r²SCAN+rVV10", "program": "dft", "energy_above_hull_meV_per_atom": 0, "magnetic_order": "none"}, "notes_on_the_results": {"notes": ["Its lines under 50 cm⁻¹ aren't counted among the strongest, in the shares or in the efficiencies. They lie close to the laser's own line, and their areas go nearly as the inverse square of an unsure frequency. As calculated, and in percent of the strongest line above 50 cm⁻¹, those areas are 3 at 40, 6 at 44 and under 1 at 47 cm⁻¹.", "The line at 118 cm⁻¹ is 69% as strong as the strongest, so the calculation's error could make them change places.", "In the vibration at 295 cm⁻¹, with the largest move of an atom taken as 0.1 Å, the first-order changes of length include +0.02 to +0.11 Å for Lu–Cl (2.49 to 2.69 Å long, and changing most at 2.49) and −0.09 to 0.00 Å for Cs–Cl (3.64 to 3.76 Å long, and changing most at 3.65).", "For the three strongest lines above 50 cm⁻¹, the sites with at least 15% of the kinetic energy are: Cl2 (87%) in the A1g line at 295 cm⁻¹; Cl2 (89%) in the Eg line at 118 cm⁻¹; Cl2 (85%) in the Eg line at 106 cm⁻¹. An element's sites are numbered in the structure's order.", "A separate calculation of its harmonic spectrum, by frozen waves, found no imaginary mode at its own wavevectors."]}, "run_times": {"this_property": ["r²SCAN+rVV10 finite-difference Γ-point phonons with their ground state (28 atoms, 3×3×3 k-mesh): 2.7 min on 16 vCPUs (AMD EPYC).", "r²SCAN DFPT permittivity and Born charges with their ground state (28 atoms, 3×3×3 k-mesh, further k-points of its own for the field's response): 25 s on 16 vCPUs (AMD EPYC).", "r²SCAN DFPT Raman tensors and χ⁽²⁾ with their ground state (28 atoms, 2×2×2 k-mesh, further k-points of its own for the field's response): 5.7 min on 16 vCPUs (Intel Xeon).", "Together these used 2.3 vCPU-hours."]}}